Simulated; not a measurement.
{"material": "amorphous Sn₄₆Hf₃₀Zn₁₄In₁₀ oxide", "family": "amorphous oxide semiconductors", "design": {"base": "Sn", "second": "Hf", "second_percent": 30, "third": "In", "third_percent": 10, "fourth": "Zn", "fourth_percent": 14}, "nominal_atomic_percent": {"Hf": 10.68, "In": 3.56, "O": 64.41, "Sn": 16.37, "Zn": 4.98}, "method": "One cell of this glass, which learned potentials quenched from the melt and DFT then relaxed. One cell's values scatter about the glass's. Springs kept the hot anions from pairing. So fast a quench leaves more disorder than a real glass has, and the composition may really crystallise or unmix. VASP then calculated the cells in r²SCAN+rVV10 at one k-point, without spin. A cell counts as relaxed if no force is over 0.15 eV/Å. A learned potential proposes how the ions follow a strain or a field, and directions in which it slides are pinned. That can leave one cell's modulus a fifth too high. The moduli are Voigt's averages, an upper bound. Neighbours are counted within 1.32 times the cation's usual distance to its three nearest anions, and their means are over the cations. The mean bond length averages each kind of bond's median. The formation energy is from the elements' crystals and molecules, whose runs had their own cutoff and k-meshes, with no correction. The electrons' responses are plain r²SCAN's. ε∞ is from our DFT code, by perturbation theory on a 3×3×3 mesh, with the cells as VASP had relaxed them. The ions' part of κ is VASP's, with Born charges from a finite field at one k-point. The spectrum is VASP's, of independent electrons on a 3×3×3 mesh, with the empty bands raised by HSE06's shift. Tauc's line is fitted where α is 30,000 to 200,000 per cm, and no gap is given where it ends well below the cells' lowest transitions. The index is at 633 nm, from our DFT code's ε∞, with that spectrum's dispersion.", "check_against_measurements": {"summary": "Against measurements on dense films and bulk glasses of oxides and oxynitrides, this method's mean error, and its root-mean-square error in a change, were: density 1% low and 5% (45 cases); Young's modulus 18% low and 21% (29 cases); index 1% high and 3% (34 cases); dielectric constant κ 3% low and 37% (76 cases); Tauc gap 13% low and 23% (31 cases, and 1 with no value). Over amorphous materials of all sorts, they were 1% high and 2% for 50 bond lengths, and 1% high and 13% for 53 coordination numbers. No formation energy or thermal conductivity was compared. Those cases had ε∞ from VASP's finite field at one k-point, so the index and κ with our DFT code's ε∞ haven't been compared with measurements.", "properties": {"density": {"bar": "met", "least_change_taken_as_resolved": "12%"}, "Young's modulus": {"bar": "missed, with an error in a change of 21% (23% among films), against a bar of 11% and 64% for predicting no change", "least_change_taken_as_resolved": "26%"}, "refractive index": {"bar": "missed, with an error in a change of 4.1% among films, against a bar of 3.5% and 19% for predicting no change", "least_change_taken_as_resolved": "7%"}, "dielectric constant κ": {"bar": "missed, with an error in a change of 37% (45% among films), against a bar of 15% and 90% for predicting no change", "least_change_taken_as_resolved": "57%"}, "mean bond length": {"bar": "missed, with an error in a change of 2.7% among films, against a bar of 2% and 22% for predicting no change", "least_change_taken_as_resolved": "4%"}, "mean coordination number": {"bar": "missed, with an error in a change of 13% (15% among films), against a bar of 10% and 69% for predicting no change", "least_change_taken_as_resolved": "17%"}}}, "atoms_in_the_cell": {"Hf": 11, "In": 4, "O": 65, "Sn": 16, "Zn": 5}, "density_g_per_cm3": 7.422, "youngs_modulus_gpa": 130.575, "mean_coordination": 5.75, "mean_bond_length_angstrom": 2.085, "formation_energy_ev_per_atom": -2.384, "static_dielectric_constant": 15.278, "refractive_index": 2.09, "bulk_modulus_gpa": 118.684, "shear_modulus_gpa": 49.587, "electronic_dielectric_constant": 4.218, "hse06_gap_between_levels_at_gamma_ev": 3.262, "failures": [], "structure_from_the_learned_potential": {"cubic_cell_side_angstrom": 10.854, "positions_angstrom": {"Hf": [[1.455, 10.09, 9.894], [5.426, 2.915, 4.93], [10.222, 6.274, 9.969], [8.756, 3.174, 4.196], [9.003, 9.599, 10.661], [2.5, 0.653, 4.532], [7.207, 5.02, 9.013], [6.378, 1.711, 8.214], [5.039, 6.46, 3.522], [10.196, 9.24, 4.852], [1.797, 6.403, 1.677]], "In": [[8.911, 6.594, 2.387], [2.803, 8.482, 6.471], [6.494, 7.312, 0.344], [3.371, 1.146, 7.708]], "O": [[6.846, 10.738, 7.385], [5.214, 8.389, 6.881], [3.06, 10.698, 0.432], [7.69, 3.178, 8.396], [3.301, 6.59, 7.541], [3.555, 10.411, 5.999], [9.544, 7.166, 4.298], [8.576, 4.726, 5.702], [9.285, 5.329, 8.376], [2.16, 8.288, 0.332], [7.021, 6.396, 7.52], [6.816, 3.343, 3.44], [1.968, 1.733, 6.337], [0.108, 4.457, 10.503], [2.741, 2.986, 0.224], [1.674, 1.476, 2.731], [3.221, 9.971, 3.404], [8.98, 0.407, 9.599], [4.925, 2.299, 1.47], [0.818, 8.144, 6.006], [5.014, 2.066, 6.722], [3.795, 7.182, 1.983], [4.931, 4.779, 5.278], [3.936, 7.301, 5.017], [6.018, 0.147, 4.145], [10.092, 2.552, 5.705], [6.732, 6.019, 2.106], [5.213, 4.888, 8.229], [2.651, 9.027, 8.568], [4.942, 7.822, 9.865], [0.761, 10.757, 5.077], [10.212, 8.356, 9.686], [10.543, 2.116, 0.631], [8.127, 6.21, 10.424], [9.073, 8.278, 6.644], [8.331, 0.122, 1.387], [9.511, 1.725, 3.166], [1.961, 1.093, 9.319], [6.64, 1.333, 10.236], [3.015, 5.692, 10.664], [0.431, 10.323, 8.078], [5.748, 4.75, 10.641], [8.029, 8.386, 1.463], [9.43, 4.612, 2.939], [10.567, 9.663, 2.971], [1.038, 6.659, 8.847], [4.797, 10.819, 8.943], [9.393, 10.787, 6.105], [6.54, 6.743, 4.937], [7.345, 2.143, 5.596], [0.06, 10.357, 0.445], [5.602, 8.476, 3.082], [10.633, 2.51, 8.268], [5.492, 10.129, 1.124], [3.728, 2.299, 4.042], [2.349, 3.795, 8.558], [10.63, 6.602, 1.117], [7.322, 8.883, 9.777], [7.986, 3.512, 0.721], [4.465, 4.624, 2.559], [0.517, 5.09, 6.22], [4.592, 2.322, 9.268], [1.586, 4.446, 2.264], [8.152, 9.559, 4.236], [1.45, 7.039, 3.396]], "Sn": [[7.003, 9.875, 2.58], [2.951, 7.298, 9.514], [6.229, 3.994, 1.615], [5.142, 6.294, 6.626], [1.061, 2.826, 9.862], [9.914, 3.996, 7.062], [0.118, 0.999, 6.787], [3.698, 9.171, 1.67], [3.054, 3.069, 2.233], [5.88, 9.201, 8.513], [7.523, 0.139, 5.522], [10.784, 0.586, 2.163], [8.496, 1.745, 0.101], [8.254, 6.7, 5.878], [3.965, 4.181, 9.73], [4.749, 0.907, 0.002]], "Zn": [[1.802, 5.323, 7.55], [10.59, 3.957, 1.565], [10.654, 8.468, 7.747], [4.788, 9.407, 4.681], [0.572, 6.402, 4.875]]}}, "structure_relaxed_by_dft": {"cubic_cell_side_angstrom": 10.837, "positions_angstrom": {"Hf": [[1.446, 10.057, 9.876], [5.417, 2.898, 4.925], [10.211, 6.278, 9.958], [8.741, 3.173, 4.196], [8.989, 9.596, 10.658], [2.502, 0.644, 4.514], [7.198, 5.027, 9.014], [6.38, 1.711, 8.189], [5.032, 6.444, 3.516], [10.178, 9.223, 4.834], [1.799, 6.397, 1.673]], "In": [[8.897, 6.593, 2.389], [2.766, 8.465, 6.454], [6.479, 7.325, 0.365], [3.357, 1.129, 7.694]], "O": [[6.843, 10.718, 7.37], [5.217, 8.383, 6.844], [3.056, 10.677, 0.417], [7.712, 3.188, 8.368], [3.293, 6.568, 7.523], [3.544, 10.39, 5.993], [9.535, 7.153, 4.299], [8.519, 4.708, 5.713], [9.261, 5.352, 8.373], [2.155, 8.276, 0.33], [7.004, 6.412, 7.522], [6.809, 3.314, 3.43], [1.966, 1.731, 6.308], [0.113, 4.461, 10.491], [2.749, 2.973, 0.226], [1.677, 1.463, 2.723], [3.23, 9.945, 3.403], [8.973, 0.409, 9.564], [4.924, 2.289, 1.465], [0.783, 8.117, 6.0], [4.997, 2.061, 6.713], [3.804, 7.178, 1.969], [4.929, 4.771, 5.26], [3.925, 7.301, 5.0], [6.006, 0.171, 4.135], [10.059, 2.548, 5.71], [6.724, 6.008, 2.11], [5.222, 4.875, 8.214], [2.667, 9.016, 8.554], [4.944, 7.806, 9.837], [0.758, 10.729, 5.045], [10.227, 8.367, 9.677], [10.524, 2.117, 0.642], [8.109, 6.227, 10.422], [9.013, 8.3, 6.612], [8.305, 0.154, 1.381], [9.488, 1.688, 3.204], [1.957, 1.083, 9.307], [6.636, 1.354, 10.212], [3.029, 5.68, 10.657], [0.449, 10.307, 8.051], [5.754, 4.729, 10.619], [8.027, 8.399, 1.466], [9.417, 4.61, 2.952], [10.539, 9.613, 2.938], [1.049, 6.638, 8.857], [4.814, 10.806, 8.923], [9.389, 10.771, 6.093], [6.527, 6.741, 4.922], [7.334, 2.145, 5.612], [0.059, 10.354, 0.445], [5.612, 8.463, 3.072], [10.614, 2.498, 8.274], [5.488, 10.108, 1.108], [3.72, 2.294, 4.037], [2.343, 3.778, 8.543], [10.618, 6.609, 1.122], [7.32, 8.882, 9.76], [7.991, 3.525, 0.713], [4.456, 4.617, 2.552], [0.456, 5.068, 6.244], [4.594, 2.316, 9.247], [1.583, 4.434, 2.246], [8.14, 9.547, 4.223], [1.487, 6.989, 3.418]], "Sn": [[6.99, 9.882, 2.576], [2.954, 7.279, 9.494], [6.227, 3.983, 1.61], [5.131, 6.286, 6.613], [1.063, 2.815, 9.86], [9.835, 3.963, 7.091], [0.122, 1.005, 6.772], [3.696, 9.162, 1.659], [3.052, 3.064, 2.23], [5.882, 9.179, 8.485], [7.521, 0.142, 5.512], [10.759, 0.576, 2.17], [8.491, 1.76, 0.074], [8.235, 6.688, 5.872], [3.962, 4.169, 9.704], [4.744, 0.906, 10.831]], "Zn": [[1.782, 5.303, 7.531], [10.564, 3.95, 1.568], [10.58, 8.484, 7.726], [4.808, 9.363, 4.709], [0.559, 6.355, 4.876]]}}, "run_times": ["r²SCAN response to a field in our DFT code, 4 runs (99 to 101 atoms): 35 to 42 s each on one H100."]}